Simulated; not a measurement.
{"formula": "LaMnGe2", "space_group": "P2_1/m", "property": "altermagnetism and spin splitting", "method": {"name": "r²SCAN", "program": "dft", "known_error": "Its classing of a given order agreed with a second analysis for all 137 antiferromagnets in our tests, so it is as sure as the calculated order and structure."}, "notes": ["The remaining notes are on the crystal's structure and ground state.", "A non-collinear magnetic order, of which none was calculated, may be lower.", "r²SCAN can give a metal moments that are too large, or that the real one lacks, and can choose the wrong order."], "structure": {"cell": {"a": 4.57, "b": 4.424, "c": 8.746, "beta": 104.34}, "sites": [["La", "2e", 0.0999, 0.25, 0.2091], ["Mn", "2e", 0.3422, 0.25, 0.6284], ["Ge", "2e", 0.465, 0.25, 0.9217], ["Ge", "2e", 0.7795, 0.25, 0.5065]], "relaxed_in": "r²SCAN", "starting_structure": "a calculated one from the Alexandria database"}, "values": {"is_altermagnet": false, "largest_spin_moment_within_a_sphere_μB": 3.49}, "ground_state": {"method": "r²SCAN", "program": "dft", "energy_above_hull_meV_per_atom": 66, "magnetic_order": "antiferromagnetic"}, "notes_on_the_results": {"notes": ["In the calculated order, spins are parallel out to 3.69 Å, and opposed in all of the Mn–Mn pairs at 4.03 Å and in none at 4.42 Å. The real crystal's pattern can be another.", "It isn't an altermagnet, since a translation takes one spin's atoms to the other's, which makes the two spins' bands the same at every k-point. None of the orders that were searched is one.", "The remaining notes are on the crystal's structure and ground state.", "The crystal's relaxation began in space group Cmcm with 8 atoms in the primitive cell, and didn't keep that symmetry.", "Another structure of this formula, one from Alexandria in space group Pnma, lies 18 meV per atom below the crystal."]}}